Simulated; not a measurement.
{"formula": "Rb2GeF6", "space_group": "P6_3mc", "property": "orbital make-up of the electronic states", "method": {"name": "r²SCAN, with Löwdin's projections of the states", "program": "our DFT code", "known_error": "In our tests on 61 crystals, our DFT code and VASP agreed within 0.05 eV on a centre and 1 point on a share nine times in ten, but another choice of orbitals often changes a share by 10 to 60% of itself, and typically moves a centre by 0.1 eV, or by 0.3 for an early metal's d and 0.7 for a metal's p."}, "notes": ["Our DFT code projects the states on free atoms' orbitals, made orthogonal by Löwdin's method, and our own script averages over energy, so counts and shares are approximate.", "A shell's centre is the mean energy of the middle 80% of its filled states, over all its element's atoms, and its marks are the means around their 10% and 90% points. Its count includes its share of the bonds, so a formally empty shell has one too.", "What a shell has below the lowest energy that is counted, as in the 2s bands of N, O and F, is left out, so its count can be short.", "Energies are from the valence-band top, and states are counted down to −12 eV, or −17 for Rb 4p and Ge 4s. A shell may have gaps between its marks, so its centre is a mean and needn't be a level. Weight in a distant band can pull a mark far out, and the centre too.", "The shares of the highest filled and the lowest empty state are means over any states that are degenerate with them. Those within 0.3 eV can differ, since a flatter band nearby can outweigh that state.", "These states are calculated without spin–orbit coupling, which would split Rb 4p.", "The remaining notes are on the crystal's structure and ground state.", "The gap of a halide in r²SCAN is typically 25 to 35% too narrow, by our tests."], "caution": "Some of these results are doubtful; see the notes after them.", "values": {"filled_shells": {"Rb 4p": {"electrons_per_atom": 6.0, "centre_eV": -6.28, "lower_mark_eV": -6.5, "upper_mark_eV": -5.9}, "Ge 4s": {"electrons_per_atom": 0.5, "centre_eV": -5.96, "lower_mark_eV": -6.5, "upper_mark_eV": -5.8}, "Ge 4p": {"electrons_per_atom": 0.7, "centre_eV": -3.24, "lower_mark_eV": -3.9, "upper_mark_eV": -3.0}, "F 2p": {"electrons_per_atom": 5.6, "centre_eV": -1.22, "lower_mark_eV": -3.7, "upper_mark_eV": -0.1}}, "shares_within_0.3_eV_of_the_valence_band_top_percent": {"F 2p": 99, "the rest": 1}, "shares_within_0.3_eV_of_the_conduction_band_bottom_percent": {"Ge 4s": 22, "F 2p": 15, "the rest": 63}, "shares_of_the_highest_filled_state_percent": {"F 2p": 100}, "shares_of_the_lowest_empty_state_percent": {"Ge 4s": 20, "F 2p": 13, "the rest": 67}}, "structure": {"cell": {"a": 5.928, "c": 9.618}, "sites": [["Rb", "2a", 0, 0, 0], ["Rb", "2b", "1/3", "2/3", 0.2228], ["Ge", "2b", "1/3", "2/3", 0.8402], ["F", "6c", 0.1873, 0.8127, 0.7358], ["F", "6c", 0.4762, 0.5238, 0.9503]], "relaxed_in": "r²SCAN", "starting_structure": "a measured one from the Crystallography Open Database"}, "ground_state": {"method": "r²SCAN", "program": "our DFT code", "energy_above_hull_meV_per_atom": 0, "magnetic_order": "none"}, "notes_on_the_results": {"notes": ["The highest energy at which Rb 4p holds most of the states is −6.03 eV, and the next band begins 0.10 eV above that.", "The rest of the states lies in shells that aren't named, such as most elements' outer s, or in no orbital, as between the atoms. At the conduction-band bottom it is so large that the named shells are a poor description. Most metals' empty p shells aren't projected on, so their neighbours' counts and shares take in part of that weight."]}, "run_times": {"this_property": ["Our DFT code, r²SCAN single point with density of states (18 atoms, 75 k-points, 726-point k-mesh for the density of states): 25 s on 16 vCPUs (AMD EPYC)."]}}